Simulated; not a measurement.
{"formula": "ScAm(BO3)2", "space_group": "R-3", "property": "electric field gradients and quadrupole couplings", "method": {"name": "r²SCAN", "program": "dft", "known_error": "In our tests on 74 crystals, none a known magnet or with a U, 83 quadrupole couplings lay typically 10% from the measured ones, but small ones can be far off, and in four salts with nearly degenerate d orbitals Fe's Mössbauer splittings were mostly 1.6 to 3 times too large."}, "notes": ["The gradients are for atoms at rest. Vzz is the tensor's principal value of largest size. A coupling is the size of eQVzz/h, for the isotope's tabulated quadrupole moment Q (Stone, IAEA, INDC(NDS)-0833, 2021).", "Spin–orbit coupling is left out, which can move the gradients at and beside Am. In our tests it moved some heavy elements' by next to nothing, and Bi's in Bi₂Se₃ by over half.", "The remaining notes are on the crystal's structure and ground state.", "Nearly all the compounds of Am from which the hull is built are copies of like elements' compounds, so a missing competing phase is likelier than usual.", "A partly filled 5f shell has several states in r²SCAN, and a calculation can end in one that is up to 0.1 eV per atom above the lowest, with another gap and another ranking of the magnetic orders. In our tests against measurement, r²SCAN bound trivalent americium too weakly, by about 0.8 eV for each Am atom, and tetravalent by 0.4. So it can make americium divalent where it really isn't.", "The ground state's moments on americium are the spins alone, without the orbital moments that spin–orbit coupling brings. In trivalent americium, the usual kind, the orbital moment cancels the spin, so americium may really have no moment.", "r²SCAN puts the filled 5f levels of americium too high and the empty ones too low, so the real gap may be much wider than r²SCAN's, as it was by 1.5 to 2 eV in our tests of three dioxides.", "With spin–orbit coupling a gap in r²SCAN is usually too narrow, so it needn't be nearer the real one than the gap without.", "r²SCAN can choose the wrong magnetic order, or give one to a crystal that really has none."], "caution": "Some of these results are doubtful; see the notes after them.", "structure": {"cell": {"a": 4.93, "c": 16.355}, "sites": [["Sc", "3a", 0, 0, 0], ["Am", "3b", 0, 0, 0.5], ["B", "6c", 0, 0, 0.2576], ["O", "18f", 0.0322, 0.2938, 0.7441]], "relaxed_in": "r²SCAN", "starting_structure": "a guess, made by putting other elements into another crystal's structure, with its cell estimated from like compounds, by learned potentials and a fit to DFT's volumes"}, "values": {"sites": {"Sc": {"Vzz_1e21_V_per_m2": -1.74, "asymmetry": 0.14, "isotope": "45Sc", "quadrupole_coupling_size_MHz": 9.24, "highest_NQR_line_MHz": 1.98}, "Am": {"Vzz_1e21_V_per_m2": null}, "B": {"Vzz_1e21_V_per_m2": 2.72, "asymmetry": 0.01, "Vzz_axis": "along c", "isotope": "11B", "quadrupole_coupling_size_MHz": 2.67, "highest_NQR_line_MHz": 1.33}, "O": {"Vzz_1e21_V_per_m2": -5.47, "asymmetry": 0.84, "isotope": "17O", "quadrupole_coupling_size_MHz": 3.39, "highest_NQR_line_MHz": 0.919}}}, "ground_state": {"method": "r²SCAN", "program": "dft", "energy_above_hull_meV_per_atom": 23, "magnetic_order": "ferromagnetic", "kind_of_order_is_decided_in_this_method": false}, "notes_on_the_results": {"notes": ["In 10²¹ V/m², Vzz comes out as −20.2 (asymmetry 0.89) at Am. That isn't given as a value, since the f shell may be partly filled, and this calculation can't be relied on for which of its orbitals are filled.", "By Löwdin's projections, B's p orbital along the axis of Vzz holds 0.52 electrons, and the two across it 0.64 each on average. These counts move charge from anions to cations, so they compare only between sites with like neighbours, and to about 0.03 electron. In our tests an imbalance of under 0.2 electron followed the gradient poorly.", "The gradients are those of the magnetic state, whose order, uneven filling of the orbitals or slight distortion can give a site a gradient or an asymmetry that the structure's symmetry forbids. Where it makes a site's atoms differ, the largest is given. Vzz runs from −5.47 to +5.00 at O. An NQR line leaves out the hyperfine field of that order, which would split it.", "Where the asymmetry is near 1, Vzz's sign and axis say little.", "The remaining notes are on the crystal's structure and ground state.", "The magnetic order is undecided, since the lowest states are too close to rank with confidence.", "A distortion to a lower symmetry strains the crystal by up to 1.3% and shifts atoms by up to 0.02 Å, which is averaged out in the structure that is given."]}, "run_times": {"this_property": ["r²SCAN single point with electric field gradients (10 atoms, 360 k-points, spin-polarised): 43 s on 16 vCPUs (Intel Xeon).", "r²SCAN single point (10 atoms, 360 k-points, spin-polarised): 47 s on 16 vCPUs (Intel Xeon).", "Together these used 24 vCPU-minutes."]}}